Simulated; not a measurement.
{"compound": "BiNi(thd)2(hfac)3", "formula": "C37H41BiF18NiO10", "g_per_mol": 1255.4, "ligands_with_charges_guessed_from_their_bond_lengths": {"thd": "CC(C)(C)C(=O)C=C([O-])C(C)(C)C, bound by 2 O", "hfac": "FC(F)(F)C(=O)C=C([O-])C(F)(F)F, bound 1 by 2 O, 2 by 2 O to 2 metal atoms"}, "crystal": "The start is a measured structure (at 100 K, Lieberman et al., 2016, doi:10.1021/acs.inorgchem.6b00209; COD 4347473). Some of its sites were disordered, and only one of each was kept. As it's used here, it's in P2_1/c and is made of molecules, with 4 C37H41BiF18NiO10 in a primitive cell.", "method": "Plane-wave PAW DFT in VASP 6.6.1, at 520 eV, without spin–orbit coupling. rev-vdW-DF2 relaxed the crystal, with its cell and in its starting symmetry unless a mode at Γ proved clearly unstable, and the free molecule. r²SCAN-D4, r²SCAN+rVV10 and, in all but the dearest crystals, PBE0-D4 are single points on those structures. The compound is taken to stay this crystal and to evaporate whole: melting, other crystal forms, the loss of a ligand and decomposition weren't calculated, so a value doesn't show that it can be sublimed. Each molecule is in a cube that keeps it over 9 Å from its images, with a dipole correction. The crystal's k-mesh is 2×2×1 for its energies, in a primitive cell of 11.1×13.4×31.4 Å, and repeats over at least 10.5 Å for its relaxation. This crystal has no PBE0-D4, as it would probably have taken over 10 hours on the one machine of 32 CPUs that a run has. No larger or smaller molecule was tried in the vapour. Its vibrations weren't calculated, so it has no vapour pressure, and the crystal's stability is untested.", "known_errors": ["In a check against measurements, rev-vdW-DF2 met our marks for enthalpies and temperatures, but missed our mark for changes between like compounds. They're mostly halides, carbonyls, cyclopentadienyls and β-diketonates, with no amide or alkoxide. Some vibrations, single points and gases' shapes were redone after its first scores.", "On 69 measured crystals the enthalpy's mean error was 13% in rev-vdW-DF2, 13% in r²SCAN-D4, 19% in r²SCAN+rVV10 and 11% in PBE0-D4, with biases of +8%, +3%, +17% and +3%. Part of that is the measurements', as two of one compound differ by 13% on average, in the 39 that have several. In rev-vdW-DF2 the change between 92 like pairs was off by 14 kJ/mol (81% of its mean size), with the right sign in 40 of the 53 changes of 10 kJ/mol or more.", "On 29, the kelvins at which a measured pressure is reached were off by 8%, 12%, 8% and 12%, in that order of methods, and the pressures by a mean 1.0, 1.6, 1.0 and 1.7 powers of ten. For the 16 metal-organics, hypothetical packings included, log10 of the calculated pressure over the measured one averaged +1.2, +1.9, +0.1 and +2.4, and 9 M(acac)3's entropies of sublimation were 12 to 20% too high, which r²SCAN+rVV10's high enthalpies offset.", "Hypothetical packings were off by 24% in 25 enthalpies and 15% in 6 temperatures, in rev-vdW-DF2. The worst temperature, ZrBr4's, was off by -44%.", "A second DFT program, our DFT code, repeated 44 early crystals' static energies on the same structures. It differed by a mean 1.5% in r²SCAN+rVV10, but was always lower in rev-vdW-DF2: by 4 to 7% for compounds with carbon, and by up to 18% for halides.", "In small crystals, 680 eV (six tested) or finer grids (five) moved the static energies by 0.6% at most. Another 3 Å on the least vacuum and the mesh's least repeat (eleven) moved them by up to 0.3%, or 2% in SbI3. A larger cell for the vibrations moved six crystals' entropies by up to 1.6%, and their lowest optical modes by up to 7%, but in 39 whose first cell had forces of over 0.04 eV/Å it moved the entropy by up to 6%, and in 17 of those a low mode by 10 to 58%. ", "For a random 30 early molecules of over 35 atoms, a longer search of the gas's shapes, from another seed, gained at most 0.6 kJ/mol (0.3% of the static energy). "], "spin": {"net_unpaired_electrons": "2", "about": "The lowest that was found in r²SCAN, for the molecule in its starting shape. It's held in both phases, with the crystal's molecules parallel. The others may differ in a metal's own spin, and so needn't be a ladder of couplings.", "others_in_kJ_per_mol_above_it": {"0": 178}}, "sublimation": [{"change": "BiNi(thd)2(hfac)3, crystal → BiNi(thd)2(hfac)3, gas", "static_energy_kJ_per_mol": {"rev-vdW-DF2": 189.6, "r²SCAN-D4": 175.0, "r²SCAN+rVV10": 215.1, "range": "40.1 kJ/mol, 21% of their mean size"}, "enthalpy_at_298_K_kJ_per_mol_guessed_as_2RT_less": {"rev-vdW-DF2": 184.6, "r²SCAN-D4": 170.0, "r²SCAN+rVV10": 210.1, "range": "40.1 kJ/mol, 21% of their mean size"}}], "parts_of_the_first_static_energy_kJ_per_mol": {"parting_the_rigid_molecules_in_rev-vdW-DF2": 205.7, "their_relaxing_in_the_gas_in_rev-vdW-DF2": -16.1, "the_D4_term_of_r²SCAN-D4": 118.9}, "in_rev-vdW-DF2": {"mean_bonds_Å": {"measured": {"Ni–O": 2.028}, "relaxed_crystal": {"Ni–O": 2.016}, "gas": {"Ni–O": 2.018}}, "crystal": {"density_g_per_cm3": 1.783, "short_contacts_between_molecules_Å": {"F···H": 2.32, "C···H": 2.66, "H···H": 2.13, "Bi···C": 4.12}, "space_group": "P2_1/c", "hall_symbol": "-P 2ybc", "cell_Å_and_degrees": [11.126, 13.444, 31.358, 90.0, 94.191, 90.0], "fractional_sites": "Bi 0.6927 0.5921 0.1085; Ni 0.6345 0.8570 0.1079; F 0.6794 0.7000 0.9763; F 0.8480 0.7773 0.9654; F 0.8469 0.6617 0.0148; F 0.9513 0.0742 0.0308; F 0.9713 0.0622 0.1009; F 0.8229 0.1496 0.0696; F 0.6255 0.9350 0.2648; F 0.5631 0.0556 0.2215; F 0.7518 0.0519 0.2473; F 0.1873 0.9502 0.0647; F 0.2583 0.0494 0.1164; F 0.3302 0.0575 0.0531; F 0.9900 0.6933 0.1557; F 0.0458 0.8491 0.1495; F 0.0222 0.7859 0.2131; F 0.4186 0.5925 0.1626; F 0.2521 0.6792 0.1656; F 0.4102 0.7142 0.2092; O 0.6692 0.7842 0.0539; O 0.7371 0.9732 0.0958; O 0.6063 0.9220 0.1643; O 0.4879 0.9279 0.0824; O 0.7235 0.6011 0.1814; O 0.8628 0.5105 0.1166; O 0.5976 0.4578 0.1268; O 0.6865 0.5064 0.0449; O 0.7862 0.7878 0.1325; O 0.5298 0.7423 0.1264; C 0.8201 0.9011 0.0341; C 0.8045 0.8862 0.1966; C 0.3488 0.8398 0.1239; C 0.8852 0.4851 0.1926; C 0.6304 0.3458 0.0688; C 0.7519 0.8139 0.0308; C 0.8073 0.9730 0.0658; C 0.6890 0.9299 0.1937; C 0.3860 0.9156 0.0967; C 0.8439 0.8205 0.1663; C 0.4225 0.7600 0.1366; C 0.7965 0.5502 0.2064; C 0.9170 0.4708 0.1509; C 0.5937 0.3695 0.1092; C 0.6707 0.4125 0.0383; C 0.7817 0.7387 0.9961; C 0.8893 0.0651 0.0665; C 0.6569 0.9945 0.2319; C 0.2900 0.9942 0.0823; C 0.9760 0.7859 0.1716; C 0.3747 0.6854 0.1684; C 0.9081 0.5782 0.2789; C 0.7249 0.4675 0.2708; C 0.7034 0.6526 0.2627; C 0.0999 0.3715 0.1808; C 0.1007 0.4581 0.1099; C 0.9660 0.3101 0.1186; C 0.4027 0.3183 0.1372; C 0.5494 0.1845 0.1205; C 0.5972 0.2984 0.1828; C 0.8372 0.3849 0.9914; C 0.6347 0.4452 0.9601; C 0.6598 0.2688 0.9843; C 0.7840 0.5630 0.2546; C 0.0219 0.4033 0.1408; C 0.5375 0.2911 0.1370; C 0.6993 0.3763 0.9938; H 0.8856 0.9142 0.0107; H 0.8657 0.9049 0.2241; H 0.2577 0.8426 0.1344; H 0.9389 0.4460 0.2176; H 0.6216 0.2684 0.0594; H 0.9656 0.5118 0.2781; H 0.8952 0.5939 0.3128; H 0.9572 0.6412 0.2659; H 0.6343 0.4566 0.2550; H 0.7157 0.4748 0.3054; H 0.7792 0.4008 0.2654; H 0.7446 0.7228 0.2530; H 0.6909 0.6565 0.2972; H 0.6145 0.6461 0.2453; H 0.1395 0.4362 0.1981; H 0.1744 0.3248 0.1711; H 0.0487 0.3267 0.2027; H 0.1416 0.5254 0.1249; H 0.0473 0.4801 0.0805; H 0.1738 0.4086 0.1012; H 0.9098 0.3304 0.0897; H 0.9096 0.2688 0.1401; H 0.0384 0.2602 0.1095; H 0.3908 0.3938 0.1498; H 0.3585 0.2652 0.1577; H 0.3581 0.3136 0.1047; H 0.5022 0.1736 0.0887; H 0.5085 0.1331 0.1427; H 0.6441 0.1620 0.1189; H 0.6939 0.2794 0.1836; H 0.5535 0.2460 0.2037; H 0.5885 0.3739 0.1955; H 0.8612 0.3635 0.9592; H 0.8681 0.4616 0.9979; H 0.8856 0.3348 0.0146; H 0.5361 0.4406 0.9619; H 0.6569 0.4220 0.9279; H 0.6620 0.5230 0.9649; H 0.5617 0.2590 0.9856; H 0.6830 0.2501 0.9517; H 0.7068 0.2151 0.0061"}, "gas": {"BiNi(thd)2(hfac)3": {"search": "The learned potential OrbMol-v2 relaxed 48 shaken starts, with any groups turned, and no other isomer tried. DFT relaxed the shape that it has in the crystal's start, and the potential's lowest. The second ended lower, by 2.0 kJ/mol.", "ligand_atoms_at_bonding_distance": "Ni has 6 O; Bi has 6 O", "dipole_D_in_r²SCAN": 13.09, "structure_Å": "Bi -1.282 0.123 -0.021; Ni 2.215 0.574 0.244; F -0.545 4.423 -0.217; F 0.049 4.692 -2.309; F -1.138 2.935 -1.728; F 4.225 3.419 -3.753; F 4.706 1.283 -3.573; F 5.644 2.740 -2.221; F 3.550 -4.164 0.519; F 5.283 -2.820 0.676; F 4.799 -3.761 -1.247; F 3.635 2.544 4.679; F 4.702 0.621 4.762; F 5.264 2.127 3.266; F -0.343 -0.974 -3.382; F 1.580 -0.385 -4.263; F 1.109 -2.513 -3.968; F -1.044 -0.476 3.745; F 0.512 -1.631 4.782; F -0.254 -2.324 2.846; O 0.982 2.144 -0.042; O 3.571 1.243 -1.053; O 3.255 -1.135 0.449; O 3.257 1.380 1.746; O -1.012 -2.084 -0.567; O -2.825 -0.024 -1.593; O -2.713 -0.958 1.293; O -2.547 1.868 0.767; O 1.179 -0.184 -1.333; O 0.836 -0.189 1.566; C 2.221 3.042 -1.906; C 2.630 -2.064 -1.683; C 2.226 0.100 3.501; C -3.008 -2.405 -1.841; C -4.279 0.741 1.950; C 1.133 2.923 -1.042; C 3.350 2.205 -1.841; C 3.328 -2.007 -0.457; C 3.177 0.980 2.934; C 1.626 -1.165 -2.022; C 1.132 -0.384 2.801; C -1.853 -2.850 -1.157; C -3.408 -1.089 -2.069; C -3.802 -0.572 1.889; C -3.663 1.884 1.408; C -0.118 3.771 -1.327; C 4.488 2.422 -2.861; C 4.264 -3.192 -0.128; C 4.220 1.574 3.910; C 0.985 -1.274 -3.416; C 0.093 -1.220 3.558; C -1.423 -4.893 -2.557; C -2.690 -5.075 -0.380; C -0.226 -4.606 -0.368; C -5.371 -1.986 -3.454; C -4.061 0.032 -4.175; C -5.564 0.151 -2.154; C -5.286 -2.448 1.306; C -3.653 -2.706 3.207; C -5.684 -1.270 3.487; C -4.501 3.839 0.136; C -3.265 4.157 2.311; C -5.618 3.280 2.312; C -1.541 -4.353 -1.117; C -4.607 -0.751 -2.962; C -4.607 -1.731 2.495; C -4.284 3.277 1.557; H 2.180 3.794 -2.689; H 2.879 -2.858 -2.384; H 2.335 -0.174 4.548; H -3.618 -3.181 -2.295; H -5.212 0.892 2.480; H -2.365 -4.796 -3.116; H -1.159 -5.962 -2.522; H -0.636 -4.364 -3.115; H -2.792 -4.703 0.652; H -2.470 -6.153 -0.334; H -3.657 -4.947 -0.890; H 0.622 -4.117 -0.868; H -0.030 -5.689 -0.335; H -0.269 -4.227 0.663; H -4.743 -2.635 -4.083; H -6.225 -1.659 -4.067; H -5.770 -2.581 -2.618; H -3.362 -0.586 -4.761; H -3.533 0.939 -3.850; H -4.896 0.325 -4.831; H -5.047 1.057 -1.808; H -5.962 -0.381 -1.275; H -6.413 0.448 -2.788; H -5.843 -3.325 1.674; H -4.541 -2.785 0.572; H -5.999 -1.779 0.797; H -2.861 -3.056 2.533; H -4.224 -3.576 3.567; H -3.174 -2.226 4.075; H -5.251 -0.680 4.311; H -6.169 -2.155 3.925; H -6.473 -0.674 3.004; H -4.893 4.866 0.202; H -3.558 3.857 -0.427; H -5.231 3.231 -0.422; H -3.090 3.773 3.329; H -3.656 5.183 2.395; H -2.305 4.187 1.780; H -6.382 2.674 1.800; H -5.508 2.912 3.344; H -5.998 4.312 2.368"}}}, "run_times": ["r²SCAN single point on a molecule, to choose its spin, in VASP, 2 runs (108 atoms): 539 to 873 s each on 32 vCPUs (AMD EPYC).", "rev-vdW-DF2 relaxation of a crystal and its cell in VASP, 3 runs (432 atoms): 17,205 to 25,889 s each on 32 vCPUs (AMD EPYC).", "single points on a crystal, up to r²SCAN+rVV10, in VASP (432 atoms): 21,388 s on 32 vCPUs (Intel Xeon).", "rev-vdW-DF2 single point on a molecule in its crystal's shape, in VASP (108 atoms): 9,409 s on 32 vCPUs (AMD EPYC).", "a search of a molecule's shapes, with the learned potential OrbMol-v2 (108 atoms): 905 s on 8 vCPUs (AMD EPYC).", "rev-vdW-DF2 relaxation of a molecule in VASP, 2 runs (108 atoms): 8,889 to 26,028 s each on 32 vCPUs (AMD EPYC).", "single points on a molecule, up to r²SCAN+rVV10, in VASP (108 atoms): 9,665 s on 32 vCPUs (AMD EPYC).", "single points on a molecule, up to PBE0, in VASP (108 atoms): 19,379 s on 32 vCPUs (AMD EPYC)."]}